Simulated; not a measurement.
{"formula": "LaTe2", "space_group": "P4/nmm", "property": "Seebeck coefficient against doping and temperature", "of": {"carriers": "electrons"}, "method": {"name": "Boltzmann equation at a constant relaxation time, on r²SCAN's bands with spin–orbit coupling and without rVV10", "program": "The DFT code and BoltzTraP2 26.3.1", "known_error": "In our tests on six undoped semimetals at 300 K, it had the wrong sign in four, and missed the measured coefficients by 9 to 177 μV/K. In later tests with the DFT code on ScAs and WSi₂, whose bands overlap by over 1 eV, it had the right signs, and missed their small coefficients by up to 7 μV/K. Our only test on a doped crystal whose bands overlap by over 0.1 eV in r²SCAN was Cu₃SbSe₄, which is really a semiconductor, and there it missed measured coefficients by up to 340 μV/K. Our checks add no k-points between the lines that a note describes, so a value can occasionally be off by several times what they show, above all where many bands cross near an edge, as in a supercell."}, "notes": ["Each mass is that of one parabolic band with as many electrons and the same conductivity or Seebeck coefficient. Those are of the electrons alone, and count the undoped crystal's own among them. The Seebeck mass is null where no such band was found.", "While one sign of carrier conducts, the coefficient depends on how the relaxation time changes with energy, and not on its length. The second set of values has scattering in proportion to the density of states, which in doped crystals missed measurements by more, nearly always falling short, and sometimes had the wrong sign. Among undoped semimetals it had the measured sign in CoSi, NbP, NbAs, TaAs and ScAs, but on r²SCAN's bands not in Fe₂VAl.", "Doping only moves the Fermi level in the static crystal's bands, which is crude at 10²¹ per cm³. Phonon drag and polarons are left out, and whether the crystal can be so doped or so heated isn't calculated.", "The remaining notes are on the crystal's structure and ground state.", "A measured crystal that otherwise matches it is reported with a distortion to a lower symmetry, which the calculated one lacks."], "caution": "Some of these results are doubtful; see the notes after them.", "structure": {"origin_choice": 2, "cell": {"a": 4.551, "c": 9.216}, "sites": [["La", "2c", 0.25, 0.25, 0.2731], ["Te", "2a", 0.75, 0.25, 0], ["Te", "2c", 0.25, 0.25, 0.6334]], "relaxed_in": "r²SCAN+rVV10", "starting_structure": "a calculated one from the Materials Project"}, "values": {"net_doping_per_cm3": [1e+18, 1e+19, 1e+20, 1e+21], "seebeck_coefficient_microvolt_per_K": {"300 K": [1, 1, 1, 3], "600 K": [2, 2, 2, 4], "900 K": [3, 3, 3, 5]}, "seebeck_coefficient_with_scattering_by_density_of_states_microvolt_per_K": {"300 K": [7, 7, 7, 4], "600 K": [12, 12, 13, 14], "900 K": [16, 16, 17, 21]}, "seebeck_coefficient_by_axis_microvolt_per_K": {"a": {"300 K": [1, 1, 1, 3], "600 K": [2, 2, 3, 4], "900 K": [3, 3, 4, 5]}, "c": {"300 K": [null, null, null, null], "600 K": [null, null, null, null], "900 K": [null, null, null, null]}}, "conductivity_over_relaxation_time_1e18_per_ohm_m_s": {"300 K": [410, 410, 410, 390], "600 K": [410, 410, 410, 390], "900 K": [410, 410, 410, 390]}, "conductivity_over_relaxation_time_by_axis_1e18_per_ohm_m_s": {"a": {"300 K": [620, 620, 610, 590], "600 K": [610, 610, 610, 590], "900 K": [610, 610, 610, 590]}, "c": {"300 K": [null, null, null, 4.7], "600 K": [null, null, null, null], "900 K": [null, null, null, null]}}, "undoped_seebeck_coefficient_microvolt_per_K": {"300 K": 1, "600 K": 2, "900 K": 3}, "undoped_seebeck_coefficient_with_scattering_by_density_of_states_microvolt_per_K": {"300 K": 7, "600 K": 12, "900 K": 16}, "undoped_seebeck_coefficient_by_axis_microvolt_per_K": {"a": {"300 K": 1, "600 K": 2, "900 K": 3}, "c": {"300 K": null, "600 K": null, "900 K": null}}, "undoped_conductivity_over_relaxation_time_1e18_per_ohm_m_s": {"300 K": 410, "600 K": 410, "900 K": 410}, "undoped_conductivity_over_relaxation_time_by_axis_1e18_per_ohm_m_s": {"a": {"300 K": 620, "600 K": 610, "900 K": 610}, "c": {"300 K": null, "600 K": null, "900 K": null}}, "undoped_carriers_of_each_sign_per_cm3": {"300 K": 2.6e+21, "600 K": 2.6e+21, "900 K": 2.6e+21}, "fermi_level_above_the_conduction_band_bottom_eV": {"300 K": [1.88, 1.88, 1.9, 2.05], "600 K": [1.88, 1.88, 1.9, 2.05], "900 K": [1.87, 1.88, 1.89, 2.04]}, "conductivity_mass_in_electron_masses": {"300 K": [0.35, 0.35, 0.35, 0.38], "600 K": [0.35, 0.35, 0.35, 0.39], "900 K": [0.35, 0.35, 0.35, 0.39]}, "seebeck_mass_in_electron_masses": {"300 K": [null, null, null, null], "600 K": [0.22, 0.22, 0.22, 0.22], "900 K": [0.23, 0.23, 0.23, 0.22]}, "overlap_of_these_bands_eV": 3.41}, "ground_state": {"method": "r²SCAN+rVV10", "program": "dft", "energy_above_hull_meV_per_atom": 0, "magnetic_order": "none"}, "notes_on_the_results": {"notes": ["The undoped crystal's own electrons and holes change the coefficient by 10 μV/K or more up to 10²¹ per cm³ at 300 K, up to 10²¹ at 600 K and up to 10²¹ at 900 K, and the second set's often at heavier doping and lower temperature too. Those values, of which some even have their sign reversed, hang on the overlap, and on giving electrons and holes the same relaxation time. r²SCAN can close a real gap.", "The bands have an overlap of 3.41 eV, against an overlap of 3.58 eV without spin–orbit coupling. A narrow gap or an overlap can change much with the method, and these results with it. r²SCAN puts empty f bands too low and filled ones too high, so these results would be unreliable if the narrow f bands of La lay near a band edge, which this calculation doesn't tell.", "Within 0.3 eV of their bottom, the conduction bands have minima at X (2 valleys). Valleys with a barrier of under 15 meV between them count as one. Where two bands cross, the interpolation can make the crossing look like a valley.", "The sums count the calculated bands' states within 1.2 eV of the band edges, with BoltzTraP2's limit on the Fermi function's argument (fd._FD_XMAX) set to 60. For the second set, our script finds the mean squared velocity at each energy in bins of 0.005 meV, on up to eight randomly shifted k-meshes. Some of the higher conduction bands in that range were left out, which can make the values at 900 K slightly off.", "BoltzTraP2 interpolated the bands from 1,255 k-points that symmetry leaves distinct, and misses further points in and around the overlap by about 11 meV. The crystal's lattice planes lie up to 9.2 Å apart, so each k-point near a band edge was put on a line of 12 across the zone, at right angles to those planes. As a check, the sums were repeated with lines of half as many, and with a Fourier series that is smoother from one line to the next, and on a coarser mesh of the interpolated bands, each time with other random shifts. That changes the given tables of Seebeck coefficients and conductivities by 5% or less, with a coefficient's size taken as at least 86 μV/K and at most 500. Any that it changes by over 5%, or doesn't give, is null, as is an axis's coefficient wherever its conductivity is. So is any mass or power factor that rests on one, or itself changes by over 10%, or whose best doping isn't settled.", "If the real crystal has a gap, even HSE06 may leave it too narrow or closed, since the structure was relaxed without one, which can move the bonds that set it.", "The undoped values hang on the overlap, and the coefficient above all on the assumption that electrons and holes have the same relaxation time.", "The values without an axis are for grains of all orientations side by side. It can conduct under 5% as well along c as it does at best, so the coefficient there is of little use, and a few carriers of the other sign can set it.", "No doping that was calculated gives the coefficient the carriers' own sign, so they have no power factor."]}, "run_times": {"this_property": ["r²SCAN single point, 2 runs (6 atoms): 5 s (75 k-points) and 8 s (486 k-points) on 4 vCPUs (AMD EPYC).", "r²SCAN single point with band energies (6 atoms, 216 k-points, bands at 121 k-points): 21 s on 4 vCPUs (AMD EPYC).", "r²SCAN+SOC single point with band energies, 4 runs (6 atoms, 294 k-points): from 16 s (bands at 30 k-points) to 29 s (bands at 257 k-points) on 16 vCPUs (AMD EPYC), summing to 93 s.", "r²SCAN+SOC single point with band energies, 3 runs (6 atoms, 294 k-points, bands at 195 k-points): 3.2 to 5.9 min each on 4 vCPUs (Intel Xeon), summing to 13 min.", "BoltzTraP2, band interpolation and Boltzmann transport, 4 runs (6 atoms, 17 bands): from 48 s to 2.3 min (both of those: 1,255 irreducible k-points) on 4 vCPUs, summing to 5.3 min.", "BoltzTraP2, band interpolation and search for valleys (6 atoms, 17 bands, 676 irreducible k-points): 11 s on 4 vCPUs (Intel Xeon).", "Together these used 1.7 vCPU-hours."]}}